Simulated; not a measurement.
{"formula": "Fe3Ni4Pt4", "space_group": "Immm", "property": "relaxed structure and formation energy", "method": {"name": "r²SCAN", "program": "dft", "known_error": "On magnetic metals in our tests, it missed measured formation enthalpies by 0.08 eV per atom and volumes by 2% on average. Its competing phases and elements may have used any of our builds. Put on one zero, their energies agreed within 0.13 meV per atom in nine of ten, but about one magnetic run in fifty ended in another state."}, "notes": ["A learned potential took the relaxation's first steps, and DFT finished it. No distortion of lower symmetry was looked for, except any that an order of spins or orbitals brings, so the crystal may be unstable against one.", "The values with spin–orbit coupling rest on a further run, with no atom moved and the spins started along c. All the others leave it out.", "The hull is built from a list of measured and predicted phases of these elements, in the same method. Most of those were relaxed by a learned potential and then loosely by DFT, which in a few left the potential's cell as it was.", "In our tests the cohesive energies of 22 transition metals missed by 0.4 eV per atom on average, and a compound carries its elements' errors in proportion.", "The states at the Fermi level are averaged over about 0.1 eV.", "A label such as Fe1 counts that element's sites, in the structure's order.", "The formation energy is relative to ferromagnetic bcc Fe, ferromagnetic fcc Ni and fcc Pt.", "Our list of phases has no other structure of this formula, so none was compared.", "r²SCAN puts the magnetic metals Cr, Fe and Co too low in energy beside many of their compounds, so one that has been made can seem unstable, most of all where that element is among its competing phases. In our tests, the formation energies of CoSb, Co₂P, Zr₂Co, HfCo₂, FeGe, FeSi and Cr₃Si lay about 0.1 to 0.2 eV per atom above measured ones, but those of Pt's alloys with Cr or Fe (CrPt₃, FePt, FePt₃ and Fe₃Pt) lay about as far below.", "r²SCAN can give a metal moments that are too large, or that the real one lacks, and can choose the wrong order."], "structure": {"cell": {"a": 2.697, "b": 3.549, "c": 29.612}, "sites": [["Fe", "2a", 0, 0, 0], ["Fe", "4i", 0, 0, 0.3643], ["Ni", "4i", 0, 0, 0.0954], ["Ni", "4i", 0, 0, 0.2697], ["Pt", "4i", 0, 0, 0.1834], ["Pt", "4i", 0, 0, 0.4519]], "relaxed_in": "r²SCAN", "before_relaxation": {"source": "a calculated one from the Alexandria database", "space_group": "Immm", "cell": {"a": 2.681, "b": 3.652, "c": 29.458}, "sites": [["Fe", "2a", 0, 0, 0], ["Fe", "4i", 0, 0, 0.364], ["Ni", "4i", 0, 0, 0.0943], ["Ni", "4i", 0, 0, 0.2706], ["Pt", "4i", 0, 0, 0.183], ["Pt", "4i", 0, 0, 0.4521]]}}, "values": {"formation_energy_eV_per_atom": -0.219, "energy_above_hull_meV_per_atom": 55, "cohesive_energy_eV_per_atom": 5.25, "band_gap_eV": 0.0, "states_at_fermi_level_per_eV_per_atom": 0.74, "unenhanced_sommerfeld_coefficient_mJ_per_K2_per_mol_of_atoms": 1.75, "density_g_per_cm3": 13.86, "volume_Å3_per_atom": 12.88, "magnetic_order": "ferromagnetic", "kind_of_order_is_decided_in_this_method": true, "net_moment_μB_per_formula_unit": 13.97, "formation_energy_with_spin_orbit_eV_per_atom": -0.211, "band_gap_with_spin_orbit_eV": 0.0, "states_at_fermi_level_with_spin_orbit_per_eV_per_atom": 0.75, "dimensions_of_bonding": 3, "is_polar": false, "nearest_neighbours_Å": {"Ni–Ni": 2.52, "Fe–Ni": 2.53, "Ni–Pt": 2.56, "Fe–Pt": 2.6}, "neighbours": {"Fe1": "8 Pt at 2.64 Å, 2 Fe at 2.70 Å and 2 Ni at 2.82 Å [cuboctahedron]", "Fe2": "5 Ni (4 at 2.53 and 1 at 2.80 Å), 5 Pt (1 at 2.60 and 4 at 2.64 Å) and 2 Fe at 2.70 Å [cuboctahedron]", "Ni1": "5 Fe (4 at 2.53 and 1 at 2.82 Å), 5 Pt (1 at 2.61 and 4 at 2.63 Å) and 2 Ni at 2.70 Å [cuboctahedron]", "Ni2": "6 Ni (4 at 2.52 and 2 at 2.70 Å), 5 Pt (1 at 2.56 and 4 at 2.63 Å) and 1 Fe at 2.80 Å [cuboctahedron]", "Pt1": "6 Ni (1 at 2.56, 1 at 2.61 and 4 at 2.63 Å), 4 Fe at 2.64 Å and 2 Pt at 2.70 Å [cuboctahedron]", "Pt2": "5 Fe (1 at 2.60 and 4 at 2.64 Å), 4 Ni at 2.63 Å and 3 Pt (2 at 2.70 and 1 at 2.85 Å) [cuboctahedron]"}, "lowest_mixture_of_other_formulas": [{"formula": "FeNi2Pt", "space_group": "P4/mmm", "share_of_atoms": 0.545, "formation_energy_eV_per_atom": -0.242, "structure_is_from": "Alexandria"}, {"formula": "FeNiPt2", "space_group": "P4/mmm", "share_of_atoms": 0.364, "formation_energy_eV_per_atom": -0.305, "structure_is_from": "the Materials Project"}, {"formula": "FePt", "space_group": "P4/mmm", "share_of_atoms": 0.091, "formation_energy_eV_per_atom": -0.341, "structure_is_from": "the Materials Project"}], "energy_above_that_mixture_meV_per_atom": 55}, "run_times": {"relaxation_and_ground_state": ["The learned potential PET-OMat, first guess at the structure, which DFT may not use (11 atoms): 13 s on 4 vCPUs (AMD EPYC).", "r²SCAN single point, 5 runs (11 atoms): from 11 s (320 k-points, light settings) to 31 s (320 k-points, spin-polarised, light settings) on 4 vCPUs (AMD EPYC), summing to 1.9 min.", "r²SCAN single point, 12 runs (spin-polarised): from 13 s (11 atoms, 400 k-points, light settings) to 2.3 min (44 atoms, 240 k-points, light settings) on 16 vCPUs (AMD EPYC), summing to 9.2 min.", "r²SCAN relaxation, 3 runs (spin-polarised): from 24 s (11 atoms, 320 k-points, 5 steps) to 62 s (22 atoms, 144 k-points, 5 steps) on 16 vCPUs (AMD EPYC), summing to 2.2 min.", "r²SCAN single point with band energies (11 atoms, 648 k-points, bands at 334 k-points, spin-polarised): 52 s on 16 vCPUs (AMD EPYC).", "r²SCAN single point with density of states (11 atoms, 121 k-points, 968-point k-mesh for the density of states, spin-polarised): 25 s on 16 vCPUs (AMD EPYC).", "r²SCAN+SOC single point with density of states (11 atoms, 121 k-points, 968-point k-mesh for the density of states): 65 s on 16 vCPUs (AMD EPYC).", "Together these used 3.8 vCPU-hours."]}}